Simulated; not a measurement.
{"formula": "Ag2CdGeS4", "space_group": "I-42m", "property": "quasiparticle band gap", "method": {"name": "G₀W₀ from r²SCAN with the DFT code's correction for the incomplete basis, without phonons or spin–orbit coupling, but for the values that name the coupling", "program": "The DFT code, with the basis correction from", "known_error": "In our tests on 29 compounds of Ag, G₀W₀ from r²SCAN with the basis correction and the self-energy's diagonal alone missed 16 measured band gaps by 0.2 eV on average (by 7% in the median) and by 0.4 at worst, and was too wide in 4 and too narrow in 12. It lay from 0.27 eV below to 0.70 eV above the 13 measured optical gaps, which excitons can lower, and differed from them by 9% in the median. Spin–orbit coupling was included in those tests."}, "notes": ["For the gap with spin–orbit coupling, each band edge is moved as the coupling moves it in r²SCAN.", "Excitons absorb light below this gap: by some tens of meV in a covalent semiconductor, by up to several tenths of an eV in an oxide, and by 1 to 4 eV where molecular ions or separate groups, such as NO₂⁻ or VO₄³⁻, hold them."], "structure": {"cell": {"a": 5.607, "c": 11.712}, "sites": [["Ag", "4d", 0, 0.5, 0.25], ["Cd", "2a", 0, 0, 0], ["Ge", "2b", 0, 0, 0.5], ["S", "8i", 0.2248, 0.2248, 0.3848]], "relaxed_in": "r²SCAN", "starting_structure": "a calculated one from the Alexandria database"}, "values": {"band_gap_eV": 1.89, "gap_type": "direct", "valence_top_at": "Γ", "conduction_bottom_at": "Γ", "least_direct_gap_eV": 1.89, "numerical_error_eV": 0.25, "quasiparticle_weight_at_valence_top": 0.75, "quasiparticle_weight_at_conduction_bottom": 0.79, "gap_between_the_same_states_in_r²SCAN_eV": 0.96, "gap_between_the_same_states_with_bare_exchange_eV": 7.7, "band_gap_with_spin_orbit_eV": 1.86, "least_direct_gap_with_spin_orbit_eV": 1.86}, "measured": ["Measured on Ag2CdGeS4 (orthorhombic, Pna2_1, Pna21): band gap 2.32 eV.", "Measured on Ag2CdGeS4 (orthorhombic): band gap 2.32 eV.", "Measured on CdAg2GeS4 (Pna21): band gap 2.32 eV (UV/vis/NIR diffuse reflectance)."], "ground_state": {"method": "r²SCAN", "program": "dft", "energy_above_hull_meV_per_atom": 15, "band_gap_eV": 0.96, "magnetic_order": "none"}, "notes_on_the_results": {"notes": ["On 72 k-points, with the screening and the empty bands cut off at 100 eV, G₀W₀'s gap is an unconverged 1.53 eV between the final edge states. Extrapolating the mesh, from 32 and 72 points, changes that by +0.04 eV. The DFT code's own correction for the incomplete basis, taken from two further runs on that finer mesh, one without it and one with it and with the program's own choice of bands and screening cutoff, changes it by +0.32 eV. The numerical error is about ±0.25 eV, mostly from the basis. The basis's share of that error isn't measured for this crystal, but is taken as 40% of the correction, and at least 0.25 eV.", "The compact d levels of Ag converge very slowly with the basis in GW, so where they form a band edge, the gap rests on the DFT code's correction for that basis, and may be off by a few tenths of an eV.", "As is usual, this G₀W₀ takes only the self-energy's diagonal, and linearises the quasiparticle equation. The weights Z are from the runs without the basis correction.", "The DFT code gives the quasiparticle levels and their correction for the basis, and our own scripts extrapolate them in k-points and interpolate them onto a denser mesh of k-points.", "The remaining notes are on the crystal's structure and ground state.", "The crystal lies 15 meV per atom above another structure of this formula, one from the Materials Project in space group Pna2_1."]}, "run_times": {"this_property": ["G₀W₀@r²SCAN quasiparticle energies with their ground state (8 atoms, 32 k-points, 466 bands, 100 eV screening cutoff): 30 s on 4 vCPUs (AMD EPYC).", "G₀W₀@r²SCAN quasiparticle energies with their ground state (8 atoms, 72 k-points, 466 bands, 100 eV screening cutoff): 21 s on 16 vCPUs (AMD EPYC).", "r²SCAN single point with band energies (8 atoms, 147 k-points, bands at 17 k-points): 8 s on 4 vCPUs (AMD EPYC).", "G₀W₀@r²SCAN quasiparticle energies without the basis correction, with their ground state (8 atoms, 72 k-points, 466 bands, 100 eV screening cutoff): 1.9 min on 4 vCPUs (Intel Xeon).", "G₀W₀@r²SCAN quasiparticle energies with the basis correction, with their ground state (8 atoms, 72 k-points, 288 bands, 100 eV screening cutoff): 1.8 min on 4 vCPUs (Intel Xeon).", "r²SCAN+SOC single point with band energies (8 atoms, 75 k-points, with a search for the band edges over many further k-points): 16 s on 16 vCPUs (AMD EPYC).", "Together these used 27 vCPU-minutes."]}}